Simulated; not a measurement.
{"formula": "LiMg2RuH7", "space_group": "P6_3/mmc", "property": "point defect", "of": {"defect": "Al on Mg's site"}, "method": {"name": "r²SCAN supercell at one k-point, searched from several starting structures in PBEsol, corrected for its size, and set against HSE06's band edges", "program": "VASP 6.6.1, with our DFT code for the band edges and the permittivity, and pydefect 0.10.1 for the correction"}, "notes": ["Charges from +1 to −3 were calculated, in a supercell of 88 atoms whose images lie 9.4 Å apart. There, at one mean-value k-point, away from Γ, VASP relaxed 19 defect structures with PBEsol, and then, with r²SCAN, the best at each charge that the defect held. A relaxation stops, often at its first step in the second functional, once it is predicted to gain under 4 meV more in the first or 8 meV in the second, and that gain is counted. One that runs out of steps may have up to 50 meV left. The size correction (after Kumagai and Oba) uses a static permittivity of 6 to 22 by axis.", "The remaining notes are on the crystal's structure and ground state.", "The gap in r²SCAN is typically 20 to 30% too narrow, by our tests."], "caution": "Some of these results are doubtful; see the notes after them.", "structure": {"cell": {"a": 4.676, "c": 10.605}, "sites": [["Li", "2b", 0, 0, 0.25], ["Mg", "4f", "1/3", "2/3", 0.0755], ["Ru", "2a", 0, 0, 0], ["H", "2c", "1/3", "2/3", 0.25], ["H", "12k", 0.1658, 0.3316, 0.5951]], "relaxed_in": "r²SCAN", "starting_structure": "a measured one, of the deuterated compound, from the Crystallography Open Database"}, "values": {"host_band_gap_eV": 4.54, "stable_charges": [1, 0], "transition_levels": [{"charges": "+1/0", "above_valence_band_eV": 4.46, "below_conduction_band_eV": 0.08, "kind": "probably a shallow donor"}], "formation_energy_with_fermi_level_at_valence_band_top_eV": {"+1": -1.06, "0": 3.4}, "formation_energy_with_fermi_level_in_mid_gap_eV": 1.21, "growth_for_these_energies": {"chemical_potentials_from_elements_at_0_K_eV": {"Al": -0.64, "Mg": 0.0}, "in_equilibrium_with": ["solid LiH from the Materials Project", "solid RuAl₂ from the Materials Project", "solid Mg₂RuH₄ from the Materials Project"]}, "unpaired_electrons": {"+1": 0, "0": 1}}, "ground_state": {"method": "r²SCAN", "program": "our DFT code", "energy_above_hull_meV_per_atom": 0, "magnetic_order": "none"}, "notes_on_the_results": {"notes": ["Aligned by the mean electrostatic potential, HSE06's valence-band top lies 0.70 eV below r²SCAN's, and its conduction-band bottom 0.34 eV above r²SCAN's, whose gap is 3.51 eV with the supercell's settings. Unless it is said below, a deep level stays put while those edges move, so its depth changes by that edge's shift.", "At a charge of 0 the electron has a wide orbital made of the band's own states, so that electron's energy is counted from the conduction-band bottom, and moves with it from r²SCAN to HSE06.", "At a charge of +1, it has 1 H at 1.70 Å, where Mg had 1 H at 1.85 Å. At a charge of 0, with one unpaired electron and 80% of the atoms' spin on seven Ru and one Al, it has 1 H at 1.71 Å, where Mg had 1 H at 1.85 Å.", "By these energies the crystal can't form from H₂ at 1000 K and 1 bar (−0.71 eV for H), so the growth that needs the least of that gas is taken, whether or not it is the best.", "This method has missed carriers that trap themselves on low-spin Co in its oxides, so it may miss one on Ru here, and a level near a band edge may in truth be deeper. At a charge of −1 the extra electrons spread widely from each of the search's usual starting structures that settled in PBEsol, whose conduction band lies too low. So four distorted starting structures were relaxed again at a k-point where that band lies 0.33 eV higher. None gave a settled structure with those electrons localised in the gap. A DX centre isn't ruled out.", "With the Fermi level at the valence-band top, the formation energy is 7.96 eV at a charge of −1, 12.65 eV at −2 and 17.33 eV at −3. By these runs those charges are never stable, and in a larger cell the defect may not keep them.", "With the Fermi level less than 1.06 eV above the valence-band top its energy is below zero, so it would form until it had pushed the Fermi level back.", "The level (+1/0) is probably shallow, since nearly all of its depth is the correction for the cell's size. Only the nearest neighbours are listed, so longer bonds may be left out. In such a compound of Ru, HSE06's gap may be too wide as well as too narrow, and the levels' depths err with it. The edges' error also passes into the formation energies of charged states, and of those with a shallow or localised carrier."], "on_the_method": {"known_error": "Twenty donors' levels were 0.15 eV from measured ones on average, but the seven deeper than 0.1 eV were 0.4 off and the worst 1.4; formation energies were 0.5 eV off for Schottky and Frenkel pairs, nearly all in halides, and a like calculation of neutral oxygen vacancies was 0.8 eV off."}}, "run_times": {"this_property": ["Our DFT code, r²SCAN single point (22 atoms, 75 k-points): 7 s on 4 vCPUs (Intel Xeon).", "Our DFT code, HSE06 single point with band energies (22 atoms, 32 k-points, bands at 1 k-point): 15 s on 16 vCPUs (Intel Xeon).", "Our DFT code, r²SCAN single point with band energies (22 atoms, 108 k-points, bands at 4 k-points): 9 s on 4 vCPUs (Intel Xeon).", "Our DFT code, r²SCAN DFPT Γ-point phonons, permittivity and Born charges with their ground state (22 atoms, 75 k-points, further k-points of its own for the field's response): 27 s on 16 vCPUs (AMD EPYC).", "pydefect, finite-size charge corrections, 20 runs: 3 to 4 s each on 4 vCPUs, summing to 62 s.", "Its runs, timed or not, include those on the perfect crystal, and any on an element, but not those behind its hull of competing phases."]}}